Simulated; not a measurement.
{"formula": "Sr7HfN6", "space_group": "Pbcn", "property": "refractive index and optical absorption", "method": {"name": "r²SCAN by independent particles, moved to HSE06's gap, without excitons, local fields, phonons or spin–orbit coupling", "program": "dft", "known_error": "In our tests on 54 crystals with direct gaps over 1.2 eV, it missed the refractive index measured below the gap by 3% on average, while Abbe numbers were about a quarter too high, and absorption near the edge was often only half the measured."}, "notes": ["The onsets share the error of HSE06's gap. In our tests on 150 semiconductors to which it gave 1 to 4 eV, HSE06 missed the measured gap by 0.3 eV on average, and was up to about 1 eV too narrow in ionic ones.", "The remaining notes are on the crystal's structure and ground state.", "The gap in r²SCAN is typically 20 to 30% too narrow, by our tests."], "caution": "Some of these results are doubtful; see the notes after them.", "values": {"refractive_index_at_long_wavelengths": 2.36, "electronic_permittivity": 5.58, "refractive_index_at_589_nm": 2.58, "refractive_index_at_589_nm_by_polarisation": {"along a": 2.6, "along b": 2.55, "along c": 2.58}, "birefringence_at_long_wavelengths": 0.018, "birefringence_at_589_nm": 0.05, "abbe_number": null, "onset_of_direct_absorption_at_1_per_μm_eV": 2.41, "onset_above_band_gap_eV": 0.37, "onset_of_direct_absorption_at_10_per_μm_eV": 3.13, "direct_absorption_at_589_nm_per_μm": 0.22, "efficiency_of_an_ideal_solar_cell_0.5_μm_thick_by_direct_absorption_percent": 13.6}, "structure": {"cell": {"a": 12.004, "b": 6.739, "c": 13.922}, "sites": [["Sr", "4c", 0, 0.0406, 0.25], ["Sr", "8d", 0.0377, 0.2279, 0.5148], ["Sr", "8d", 0.2151, 0.3906, 0.1153], ["Sr", "8d", 0.2338, 0.3392, 0.8707], ["Hf", "4c", 0, 0.5429, 0.25], ["N", "8d", 0.0743, 0.3592, 0.3482], ["N", "8d", 0.1236, 0.2725, 0.6959], ["N", "8d", 0.162, 0.0945, 0.995]], "relaxed_in": "r²SCAN", "starting_structure": "a calculated one from the Materials Project"}, "ground_state": {"method": "r²SCAN", "program": "dft", "energy_above_hull_meV_per_atom": 25, "magnetic_order": "none"}, "notes_on_the_results": {"notes": ["Every transition is moved up by 0.47 eV, which makes the least direct gap 2.04 eV, as in HSE06. That is also its band gap.", "The transition across r²SCAN's least direct gap, at Γ, is weak: its Kane energy 2|p|²/m is 0.23 eV, as a mean over polarisations (0.70 along a, 0.00 along b and 0.00 along c). The first transition at that point whose mean Kane energy is 1 eV or more lies 1.30 eV higher.", "Direct absorption that is under 1 per μm, but can still matter in a thick piece, begins at the least direct gap of 2.04 eV.", "Some polarisation reaches 1 per μm at 2.24 eV, and at 2.46 eV all of them do, a spread of 0.23 eV. By axis, it is first reached at 2.24 eV along a, 2.41 eV along b and 2.46 eV along c.", "Up to 9 eV, the mean ε₂, smoothed by 0.1 eV, has a peak of 7.7 at 4.4 eV.", "Light of 589 nm lies above the direct gap, so the index there is the real part of a complex one, which we haven't tested and which can change fast with the wavelength. The mean index rises by 0.2055 from 656 to 486 nm, for an Abbe number of 7.7, which doesn't count, since the crystal absorbs at or near those wavelengths.", "Sunlight (AM1.5G) offers 13.7 mA/cm² above the band gap of 2.04 eV, of which a film 500 nm thick on a mirror, with no reflection at its front, absorbs 8.6. With only the radiative loss of a perfect absorber with that gap, a film's efficiency would be 13.6%."]}, "run_times": {"this_property": ["HSE06 single point with band energies (56 atoms, 4 k-points, bands at 7 k-points): 2.1 min on 32 vCPUs (AMD EPYC).", "r²SCAN single point with independent-particle optics (56 atoms, 16 k-points, 8-point k-mesh for the optics, 627 bands, k·p interpolation between the k-points): 5.3 min on 16 vCPUs (AMD EPYC).", "r²SCAN single point with independent-particle optics (56 atoms, 16 k-points, 1 k-point for the optics, 249 empty bands): 45 s on 16 vCPUs (AMD EPYC).", "Together these used 2.7 vCPU-hours."]}}